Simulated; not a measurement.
{"property": "migration barrier of a dopant or an impurity", "host": "GaSb", "host_structure": "zinc-blende", "guest": "Ru", "defect": "interstitial Ru", "charge": 0, "unpaired_electrons": 2, "choice_of_charge": "A rough first look in r²SCAN tried the charges +2, +1 and 0. This one was taken as the lowest of those over part of the gap. It needn't be the stable one at a given Fermi level.", "definition": "The highest point of the lowest path that was found on which the guest can travel without end in at least one direction, counted from the defect's lowest form (a form is a relaxed local minimum), at a fixed charge and spin. As for diffusion in equilibrium, the path needn't pass through that form, though a guest that starts there has to get out of it first. The guest may take a host atom's site while that atom stays beside it (within 3.3 Å for the lowest form, unless the path has a lower one, and about 4.7 Å on the way, or 0.3 Å more in the larger cell). It leaves out the energy to form the defect, and any trapping at others.", "method": "Plane-wave PAW DFT in our DFT code, on the host's r²SCAN lattice, with the supercell fixed and all atoms free. Forms were relaxed from many starts and joined by climbing-image elastic bands, in r²SCAN at 420 eV, in 64 sites with 2×2×2 k-points. The search then went on from its low forms and hops in 128 sites with one mean-value k-point. In all it took 172 relaxations and 105 bands in r²SCAN. r²SCAN's barrier is from single points on the deciding structures, at 520 eV with 2×2×2 k-points. HSE06's adds to each of those the change from r²SCAN to HSE06 in the 64-site cell, where both relaxed the forms and the bands. HSE06 had no search of its own. The number of unpaired electrons was held, and a path on which it changes could be lower. There is no zero-point, thermal, spin–orbit or added dispersion term.", "known_errors": "Against measured barriers of interstitials, r²SCAN missed 13 in covalent semiconductors, mostly silicon, by 0.11 eV on average (at worst 0.75 too low); 5 of H, Li and He in TiO₂, SnO₂ and In₂O₃ by 0.42 eV on average (at worst 1.15 too low); and 10 loosely measured ones, most in nitrides, by 0.43 eV on average (at worst 1.15 too low). HSE06 did about as well. None was of a halogen or in HfO₂, ZrO₂ or Al₂O₃, and a measured barrier can include trapping or be along a harder direction. The search can miss a lower form or path. A second one, with other random starts and twice the effort, moved 3 of 97 barriers by over 0.1 eV. VASP, on the same structures, came within 0.02 eV of 18 r²SCAN barriers of closed-shell defects in hosts with a gap, on average, and 0.11 at worst.", "doubts": ["Some of these results are doubtful; see the notes after them."], "migration_barrier_eV": {"r2SCAN": 0.77, "HSE06": null}, "r2SCAN_barrier_is_for_travel": "in all three dimensions", "why_null": {"HSE06": "In the smaller cell the highest point of its hop was an end that had to be held in place, so HSE06's change wasn't taken at a saddle. Its elastic band in the smaller cell didn't converge to a saddle."}, "directions": {"about": "These are r²SCAN's as relaxed, and those by extent count from form A. Directions and planes are in the conventional cell, and stand for their equivalents, which together may span more dimensions than one path does. All but the lowest had a lighter search, and so are upper bounds.", "r2SCAN_barriers_by_extent_of_travel_eV": {"in all three dimensions": 0.78}}, "path": {"about": "Structures and energies here are r²SCAN's as relaxed, before the final single points, and energies count from form A. A letter stands for all of a form's copies by symmetry, and a hop may be taken either way. Up to five of the lowest forms are listed, with those on the path. Other atoms than those named may lie well off their sites.", "forms": {"A": {"r2SCAN_energy_eV": 0.0, "is": "Ru between the sites. Nearest to the guest are 4 Ga at 2.62 to 2.68 Å and 6 Sb at 3.07 to 3.12 Å."}, "B": {"r2SCAN_energy_eV": 0.2, "is": "Ru on a site of Ga, with a displaced Ga atom 2.4 Å from it. Nearest to the guest are 1 Ga at 2.41 Å and 4 Sb at 2.59 to 2.61 Å."}, "C": {"r2SCAN_energy_eV": 0.44, "is": "Ru between the sites. Nearest to the guest are 3 Ga at 2.53 to 2.58 Å and 3 Sb at 2.62 to 2.73 Å."}, "D": {"r2SCAN_energy_eV": 0.62, "is": "Ru between the sites. Nearest to the guest are 3 Ga at 2.59 to 2.60 Å and 3 Sb at 2.67 to 2.69 Å."}, "E": {"r2SCAN_energy_eV": 0.75, "is": "Ru between the sites. Nearest to the guest are 2 Ga at 2.48 to 2.49 Å, 1 Sb at 2.50 Å, 2 Sb at 2.86 to 2.87 Å and 1 Sb at 3.08 Å."}}, "hops": [{"hop": 1, "between": ["C", "A"], "largest_moves": "Ru by 1.3 Å", "r2SCAN_energies_along_it_eV": [0.38, 0.55, 0.34, 0.04, 0.01]}, {"hop": 2, "between": ["C", "E"], "largest_moves": "Ru by 1.4 Å", "r2SCAN_energies_along_it_eV": [0.41, 0.43, 0.71, 0.78, 0.75], "is_the_highest": true, "its_moments_or_occupations_change_on_the_way": true}], "a_sequence_of_hops_that_repeats": [1, 2, 2, 1], "at_the_highest_saddle": "Nearest to the guest are 2 Ga at 2.49 to 2.52 Å, 1 Sb at 2.49 Å, 1 Ga at 2.84 Å and 2 Sb at 2.86 to 2.89 Å."}, "other_spins_with_energies_over_this_lowest_form": [{"unpaired_electrons": 0, "is_a_closed_shell": true, "lowest_form_eV": {"r2SCAN_in_the_smaller_cell": 0.19}, "top_of_its_path_eV": {"r2SCAN_in_the_smaller_cell": 1.07}}], "r2SCAN_as_relaxed_by_sites_in_the_supercell_eV": {"64": 0.76, "128": 0.78}, "structures": {"about": "The cells are the host's r²SCAN ones. The atoms are those within 4.5 Å of the guest, in Å from it, as r²SCAN relaxed them. The saddle needn't lie beside the lowest form.", "space_group": "F-43m (216)", "conventional_cell_ang": [[6.132, 0.0, 0.0], [0.0, 6.132, 0.0], [0.0, 0.0, 6.132]], "supercell_ang": [[0.0, 12.265, 12.265], [12.265, 0.0, 12.265], [12.265, 12.265, 0.0]], "lowest_form": ["Ru 0.00 0.00 0.00", "Ga 1.49 -1.53 1.52", "Ga 1.50 1.53 -1.53", "Ga -1.56 1.53 1.53", "Ga -1.57 -1.54 -1.54", "Sb 3.07 0.00 0.00", "Sb -0.03 -0.01 -3.09", "Sb -0.03 3.09 0.00", "Sb -0.03 0.00 3.09", "Sb -0.03 -3.09 -0.01", "Sb -3.12 0.00 0.00"], "highest_saddle": ["Ru 0.00 0.00 0.00", "Ga 0.38 2.45 0.22", "Sb -1.29 1.23 -1.74", "Ga -2.48 -0.43 0.21", "Ga 0.48 -0.52 -2.75", "Sb 2.03 0.90 1.80", "Sb -0.95 -2.07 1.78", "Sb 2.02 -2.04 -1.21", "Ga 0.55 -0.59 3.40", "Ga 3.63 -0.56 0.30", "Ga 0.52 -3.66 0.28"]}, "notes_on_the_results": {"doubts": ["The search reached its limit of time before it had tried every likely hop, so a lower path is likelier than usual."]}, "warnings_in_any_run_including_those_set_aside": {"cutoff_below_recommended": "The cutoff of 420 eV is below the recommended 500 eV.", "changed_orbitals": "An atom's p, d or f electrons moved to other orbitals or atoms between two SCF runs.", "neb_electronic_states": "The barrier may be based on energies from two different electronic states.", "band_order_not_read": "Two electronic states cross at the path's highest point.", "barrier_in_doubt": "The path is highest at an end point, so it has no barrier, to the accuracy of force_tolerance.", "neb_end_point": "The last end point has a residual force of 0.191 eV/Å, so the barrier from this end point is underestimated.", "lost_moment": "An atom or the cell lost its initial magnetic moment.", "gap_may_close": "The band gap may be spurious or overestimated because this calculation uses exact exchange with too few k-points."}, "run_times": ["a first look at one charge, with several r²SCAN relaxations side by side, in our DFT code (65 atoms): 1,781 s on 16 vCPUs (AMD EPYC).", "a stretch of the search, which is many r²SCAN relaxations and elastic bands, in our DFT code, 9 runs (65 to 129 atoms): 6,411 to 8,760 s each on 32 vCPUs (AMD EPYC).", "r²SCAN single point, in our DFT code, 6 runs (65 atoms): 53 to 200 s each on 16 vCPUs (AMD EPYC, Intel Xeon).", "a stretch of the search, which is many r²SCAN relaxations and elastic bands, in our DFT code, 14 runs (65 to 129 atoms): 4,238 to 7,817 s each on 16 vCPUs (Intel Xeon).", "r²SCAN single point, at the higher cutoff and on the finer mesh, in our DFT code, 8 runs (129 atoms): 200 to 637 s each on 16 vCPUs (AMD EPYC, Intel Xeon).", "relaxations in r²SCAN and then in HSE06, in our DFT code, 3 runs (65 atoms): 708 to 1,349 s each on 16 vCPUs (AMD EPYC, Intel Xeon).", "elastic bands in r²SCAN and then in HSE06, with their ends' relaxations, in our DFT code, 8 runs (65 atoms): 1,294 to 8,234 s each on 32 vCPUs (AMD EPYC, Intel Xeon).", "HSE06 single point, in our DFT code, 2 runs (65 atoms): 697 to 1,254 s each on 16 vCPUs (AMD EPYC, Intel Xeon).", "r²SCAN single points that test a closed shell against spin-polarised states, in our DFT code (129 atoms): 801 s on 16 vCPUs (AMD EPYC).", "r²SCAN and HSE06 single points that test a closed shell against spin-polarised states, in our DFT code, 2 runs (65 atoms): 1,980 to 2,344 s each on 16 vCPUs (AMD EPYC, Intel Xeon).", "r²SCAN and HSE06 single points that test a closed shell against spin-polarised states, in our DFT code, 2 runs (65 atoms): 1,769 to 3,669 s each on 32 vCPUs (AMD EPYC)."]}